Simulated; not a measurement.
{"material": "CdPSe₃ on PtSe₂", "family": "stacked monolayers of unlike semiconductors", "design": {"first": "PtSe2", "second": "CdPSe3"}, "what": "The band offsets of one monolayer on another. The barrier for an electron is the second sheet's conduction edge less the first's, and for a hole the first's valence edge less the second's. Where a sheet's two faces are of different elements, the one named last faces the other sheet. A polar sheet's free structure may be given either way up. No sheet's stability was tested. Structures are Cartesian, in Å.", "method": "Each free sheet is relaxed in r²SCAN+rVV10 within its structure type, after a rough relaxation in PBEsol. Its band edges against the vacuum are HSE06's, with r²SCAN's shift by spin–orbit coupling. A slightly strained common cell, relaxed in r²SCAN+rVV10, adds the dipole that joining makes. It stands for a twisted or incommensurate stack, on which the spacing and binding depend. The sheets' mixing of states and screening of each other are left out, as are excitons, and an alloy is one ordered cell. All is in VASP, without spin polarisation.", "check_against_measurements": {"summary": "No barrier for electrons was scored against a measurement in this family. Five between dichalcogenides of Mo, W or Pt were missed by 0.07 eV on average (Baranowski 2017, Li 2021, Catanzaro 2023, Zhao 2024, Zhang 2025). The one that was found for another sheet, from MoS₂ into BN, is converted from two measurements for holes that disagree (Xing 2020, Huberich 2026), and the calculation is 1.3 eV under their mean. The barrier for holes failed its check, mostly through doubtful measurements that it missed by up to 2.8 eV, as from WSe₂ into SnS₂ (Zribi 2019). It was 0.4 to 0.5 eV too small into BN from three dichalcogenides (Ulstrup 2019, Sushko 2020, Magorrian 2022), and 0.4 too large from MoSe₂ into PbI₂ (Xiao 2020). From WS₂ into GaS it is 0.97 eV, against 0.58 for stoichiometric GaS and 0.92 for a sulphur-poor film (Lu 2021). The least change below is a guess from those misses. No binding energy was checked.", "properties": {"barrier for electrons": {"bar": "unchecked", "least_change_taken_as_resolved": "0.6 eV"}}, "failed": {"barrier for holes": "an error in a change of 1.12 eV, against a bar of 0.35 and 1.07 for predicting no change, mostly through three doubtful measurements among nine"}}, "caution": "Some of these results are doubtful; see the notes after them.", "first": {"name": "PtSe2", "formula": "PtSe2", "structure_type": "octahedra, like CdI₂", "edges_against_the_facing_vacuum_eV": {"r2SCAN": {"valence": -5.928, "conduction": -4.34}, "HSE06": {"valence": -6.099, "conduction": -4.167}, "HSE06_with_spin_orbit_shift": {"valence": -5.895, "conduction": -4.154}}, "edges_in_this_cell's_zone": ["Γ", "0.49 Å⁻¹ from Γ"], "gap_eV": 1.741, "least_direct_gap_eV": 2.075, "vacuum_rise_from_far_to_facing_side_eV": 0.0, "before_relaxing": {"symbols": ["Se", "Pt", "Se"], "cell": [[3.6608, 0.0, 0.0], [-1.8304, 3.170346, 0.0], [0.0, 0.0, 16.888908]], "positions": [[-0.0, 2.113564, 7.0], [0.0, 0.0, 8.444454], [1.8304, 1.056782, 9.888908]]}, "relaxed": {"symbols": ["Se", "Pt", "Se"], "cell": [[3.688999, 0.0, 0.0], [-1.844499, 3.194767, 0.0], [0.0, 0.0, 16.65252]], "positions": [[-0.0, 2.129845, 7.0], [-0.0, 0.0, 8.32626], [1.844499, 1.064922, 9.65252]]}}, "second": {"name": "CdPSe3", "formula": "CdPSe3", "structure_type": "a honeycomb of cations around pairs of P, like FePS₃", "edges_against_the_facing_vacuum_eV": {"r2SCAN": {"valence": -5.884, "conduction": -4.01}, "HSE06": {"valence": -6.225, "conduction": -3.851}, "HSE06_with_spin_orbit_shift": {"valence": -6.217, "conduction": -3.848}}, "edges_in_this_cell's_zone": ["K", "Γ"], "gap_eV": 2.368, "least_direct_gap_eV": 2.608, "vacuum_rise_from_far_to_facing_side_eV": 0.0, "before_relaxing": {"symbols": ["Cd", "Cd", "Se", "Se", "Se", "Se", "Se", "Se", "P", "P"], "cell": [[6.65399, 0.0, 0.0], [-3.326995, 5.762524, 0.0], [0.0, 0.0, 17.541777]], "positions": [[0.0, 0.0, 8.876897], [3.326995, 1.920841, 8.66488], [-1.003358, 1.968342, 7.0], [1.120682, 2.036079, 10.541777], [-1.120682, 5.647286, 7.0], [-2.124039, 3.773946, 10.541777], [1.003358, 5.715023, 10.541777], [2.124039, 3.90942, 7.0], [0.0, 3.841683, 7.637101], [0.0, 3.841683, 9.904676]]}, "relaxed": {"symbols": ["Cd", "Cd", "Se", "Se", "Se", "Se", "Se", "Se", "P", "P"], "cell": [[6.523914, 1e-06, 0.0], [-3.261958, 5.649875, 0.0], [0.0, 0.0, 17.546954]], "positions": [[0.0, 0.0, 8.832811], [3.261957, 1.883292, 8.714143], [-1.013118, 1.935481, 7.0], [1.079222, 1.973647, 10.546954], [-1.079223, 5.559521, 7.0], [-2.09234, 3.728418, 10.546954], [1.013117, 5.597686, 10.546954], [2.09234, 3.804749, 7.0], [-0.0, 3.766584, 7.644017], [-0.0, 3.766584, 9.902937]]}}, "alignment": "type I, with both carriers lowest in PtSe₂", "barriers_from_first_into_second_eV": {"electron": 0.199, "hole": 0.429}, "stack": {"principal_strains": [[-0.0095, -0.0095], [0.0097, 0.0097]], "spacing_A": 3.491, "rigid_binding_meV_per_A2": 13.62, "rise_of_second_sheet_by_the_dipole_eV": -0.107, "before_relaxing": {"symbols": ["Se", "Pt", "Se", "Se", "Pt", "Se", "Se", "Pt", "Se", "Se", "Pt", "Se", "Se", "Pt", "Se", "Se", "Pt", "Se", "Se", "Pt", "Se", "Se", "Pt", "Se", "Se", "Pt", "Se", "Se", "Pt", "Se", "Se", "Pt", "Se", "Se", "Pt", "Se", "Se", "Pt", "Se", "Cd", "Cd", "Se", "Se", "Se", "Se", "Se", "Se", "P", "P", "Cd", "Cd", "Se", "Se", "Se", "Se", "Se", "Se", "P", "P", "Cd", "Cd", "Se", "Se", "Se", "Se", "Se", "Se", "P", "P", "Cd", "Cd", "Se", "Se", "Se", "Se", "Se", "Se", "P", "P"], "cell": [[13.174959, 0.0, 0.0], [-6.58748, 11.40985, 0.0], [0.0, 0.0, 23.475474]], "positions": [[-1.520187, 9.069368, 7.0], [-3.040376, 10.532169, 8.32626], [-3.547104, 8.484248, 9.65252], [2.026917, 8.191687, 7.0], [0.506729, 9.654488, 8.32626], [-0.0, 7.606567, 9.65252], [5.574021, 7.314006, 7.0], [4.053833, 8.776808, 8.32626], [3.547104, 6.728887, 9.65252], [9.121126, 6.436326, 7.0], [7.600938, 7.899127, 8.32626], [7.094209, 5.851206, 9.65252], [-0.506729, 5.558645, 7.0], [-2.026917, 7.021446, 8.32626], [-2.533646, 4.973525, 9.65252], [3.040375, 4.680964, 7.0], [1.520187, 6.143765, 8.32626], [1.013458, 4.095844, 9.65252], [6.58748, 3.803283, 7.0], [5.067292, 5.266085, 8.32626], [4.560563, 3.218163, 9.65252], [10.134584, 2.925603, 7.0], [8.614396, 4.388404, 8.32626], [8.107667, 2.340483, 9.65252], [0.50673, 2.047922, 7.0], [-1.013459, 3.510723, 8.32626], [11.654772, 1.462802, 9.65252], [4.053834, 1.170241, 7.0], [2.533646, 2.633042, 8.32626], [2.026917, 0.585121, 9.65252], [7.600938, 0.29256, 7.0], [6.08075, 1.755362, 8.32626], [-1.013459, 11.11729, 9.65252], [4.560563, 10.824729, 7.0], [9.627855, 0.877681, 8.32626], [2.533646, 10.23961, 9.65252], [-5.067292, 9.947049, 7.0], [0.0, 0.0, 8.32626], [6.08075, 9.361929, 9.65252], [-2.98374, 5.874925, 14.642663], [10.191219, 2.071642, 14.761331], [-0.779738, 5.78369, 16.475474], [-1.802727, 3.934746, 12.92852], [2.422727, 4.01182, 16.475474], [1.332989, 5.822226, 12.92852], [1.399737, 2.162877, 12.92852], [-0.71299, 2.124339, 16.475474], [0.31, 3.973283, 15.831457], [0.31, 3.973283, 13.572537], [3.60374, 5.874925, 14.642663], [3.603739, 2.071642, 14.761331], [5.807742, 5.78369, 16.475474], [4.784753, 3.934746, 12.92852], [9.010206, 4.01182, 16.475474], [7.920468, 5.822226, 12.92852], [7.987217, 2.162877, 12.92852], [5.87449, 2.124339, 16.475474], [6.897479, 3.973283, 15.831457], [6.897479, 3.973283, 13.572537], [0.31, 0.17, 14.642663], [6.897479, 7.776566, 14.761331], [-4.073478, 11.488615, 16.475474], [-5.096467, 9.639671, 12.92852], [-0.871013, 9.716745, 16.475474], [-1.960751, 11.527151, 12.92852], [-1.894003, 7.867802, 12.92852], [-4.00673, 7.829264, 16.475474], [-2.98374, 9.678207, 15.831457], [-2.98374, 9.678207, 13.572537], [6.897479, 0.17, 14.642663], [0.309999, 7.776566, 14.761331], [2.514002, 11.488615, 16.475474], [1.491013, 9.639671, 12.92852], [5.716466, 9.716745, 16.475474], [4.626728, 11.527151, 12.92852], [4.693477, 7.867802, 12.92852], [2.58075, 7.829264, 16.475474], [3.603739, 9.678207, 15.831457], [3.603739, 9.678207, 13.572537]]}, "relaxed": {"symbols": ["Se", "Pt", "Se", "Se", "Pt", "Se", "Se", "Pt", "Se", "Se", "Pt", "Se", "Se", "Pt", "Se", "Se", "Pt", "Se", "Se", "Pt", "Se", "Se", "Pt", "Se", "Se", "Pt", "Se", "Se", "Pt", "Se", "Se", "Pt", "Se", "Se", "Pt", "Se", "Se", "Pt", "Se", "Cd", "Cd", "Se", "Se", "Se", "Se", "Se", "Se", "P", "P", "Cd", "Cd", "Se", "Se", "Se", "Se", "Se", "Se", "P", "P", "Cd", "Cd", "Se", "Se", "Se", "Se", "Se", "Se", "P", "P", "Cd", "Cd", "Se", "Se", "Se", "Se", "Se", "Se", "P", "P"], "cell": [[13.174959, 0.0, 0.0], [-6.58748, 11.40985, 0.0], [0.0, 0.0, 23.718259]], "positions": [[-1.517735, 9.070356, 7.00619], [-3.038691, 10.532019, 8.354677], [-3.548543, 8.482984, 9.701135], [2.030371, 8.188776, 7.005139], [0.510818, 9.653229, 8.351609], [0.003337, 7.606641, 9.703038], [5.573986, 7.313659, 7.004706], [4.055986, 8.774827, 8.354687], [3.543544, 6.724432, 9.701574], [9.123357, 6.442745, 7.003834], [7.600649, 7.902126, 8.35164], [7.085049, 5.85163, 9.687147], [-0.506923, 5.561169, 7.004615], [-2.026154, 7.024167, 8.354283], [-2.538852, 4.979442, 9.696587], [3.03447, 4.679495, 7.002689], [1.519219, 6.142724, 8.354416], [1.012724, 4.094848, 9.699749], [6.585716, 3.804606, 7.0], [5.063387, 5.264581, 8.346678], [4.556217, 3.210706, 9.685642], [10.13636, 2.929281, 7.001406], [8.613899, 4.392466, 8.344002], [8.110946, 2.343364, 9.67741], [0.501502, 2.04877, 7.005276], [-1.014749, 3.513726, 8.352691], [11.657381, 1.470023, 9.699047], [4.050888, 1.168192, 7.003399], [2.529817, 2.63084, 8.349453], [2.028879, 0.583587, 9.703348], [7.604971, 0.289399, 7.001572], [6.08187, 1.754008, 8.342537], [-1.00404, 11.115237, 9.691673], [4.564976, 10.820192, 7.005576], [9.632717, 0.877894, 8.344898], [2.541043, 10.244587, 9.694278], [-5.065383, 9.949875, 7.00791], [0.001069, 0.000685, 8.356153], [6.080754, 9.363568, 9.704136], [-2.985847, 5.873049, 14.893899], [10.194221, 2.072319, 15.010561], [-0.770761, 5.773186, 16.710847], [-1.785484, 3.933073, 13.184082], [2.410923, 4.007973, 16.713287], [1.330087, 5.811894, 13.180235], [1.39183, 2.171818, 13.175226], [-0.707678, 2.136541, 16.712611], [0.31116, 3.972965, 16.079031], [0.312682, 3.971887, 13.821067], [3.599337, 5.876376, 14.893275], [3.602164, 2.070121, 15.010114], [5.817151, 5.775732, 16.715292], [4.802795, 3.948479, 13.19422], [8.99887, 4.008004, 16.718259], [7.930062, 5.808646, 13.200253], [7.975958, 2.16767, 13.209123], [5.877127, 2.137954, 16.716682], [6.898253, 3.974094, 16.087105], [6.899952, 3.974967, 13.833973], [0.307799, 0.16925, 14.889847], [6.897052, 7.778794, 15.009851], [2.521737, 0.067283, 16.713179], [-5.087847, 9.642237, 13.175681], [-0.884957, 9.713556, 16.712796], [4.613714, 0.110362, 13.194402], [-1.900379, 7.878999, 13.179782], [-4.003152, 7.841459, 16.714621], [-2.985574, 9.676779, 16.080185], [-2.988307, 9.676749, 13.82126], [6.892896, 0.167561, 14.897066], [0.310923, 7.776244, 15.006389], [9.112253, 0.068355, 16.712712], [1.49472, 9.635952, 13.193057], [5.703597, 9.714665, 16.711451], [11.205681, 0.100826, 13.173156], [4.684907, 7.877941, 13.183967], [2.585674, 7.840536, 16.716447], [3.602007, 9.676254, 16.080139], [3.601389, 9.67647, 13.821968]]}}, "notes_on_the_results": {"warnings": ["One barrier is too near zero for this method to settle the type of alignment."]}, "run_times": ["r²SCAN+rVV10 relaxation of a free sheet in VASP, on 9×9 k-points (3 atoms): 258 s on 16 vCPUs (Intel Xeon).", "r²SCAN and HSE06 bands of a free sheet in VASP, on 12×12 k-points (3 atoms): 101 s on 16 vCPUs (AMD EPYC).", "r²SCAN bands of a free sheet with spin–orbit coupling in VASP, on 24×24 k-points (3 atoms): 111 s on 16 vCPUs (AMD EPYC).", "r²SCAN+rVV10 relaxation of a free sheet in VASP, on 5×5 k-points (10 atoms): 875 s on 16 vCPUs (AMD EPYC).", "r²SCAN and HSE06 bands of a free sheet in VASP, on 6×6 k-points (10 atoms): 151 s on 60 vCPUs (AMD EPYC).", "r²SCAN bands of a free sheet with spin–orbit coupling in VASP, on 6×6 k-points (10 atoms): 87 s on 60 vCPUs (AMD EPYC).", "r²SCAN+rVV10 search for the stack's spacing in VASP, on 2×2 k-points (79 atoms): 969 s on 60 vCPUs (Intel Xeon).", "r²SCAN+rVV10 relaxation of the stack in VASP, on 2×2 k-points (79 atoms): 1,173 s on 60 vCPUs (Intel Xeon).", "r²SCAN+rVV10 energy and dipole of the stack in VASP, on 2×2 k-points (79 atoms): 504 s on 60 vCPUs (Intel Xeon).", "r²SCAN+rVV10 energy and dipole of the stack's lower sheet in VASP, on 2×2 k-points (39 atoms): 370 s on 60 vCPUs (Intel Xeon).", "r²SCAN+rVV10 energy and dipole of the stack's upper sheet in VASP, on 2×2 k-points (40 atoms): 470 s on 60 vCPUs (Intel Xeon)."]}